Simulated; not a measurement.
{"fragment": "I", "formula": "I", "covered_by": "F*, 12 in the cell, or 12.3 a nm²", "face": "CsCl-type RuSi(110)", "about": "Part of a network of reactions for the thermal atomic layer deposition of RuSi on itself. The slab was cut from the crystal at rev-vdW-DF2's lattice (a = 2.931 Å), and is 6.3 Å thick, with its lowest 50% of atoms held and Ru and Si outermost. In rev-vdW-DF2 it had the lowest surface energy of 8 endings of 5 low-index faces that aren't polar, each in its smallest cell, at chemical potentials midway between those of the film's equilibria with its two neighbouring solids. In rev-vdW-DF2's tests of this slab with Cl, CO and an adatom, a finer k-mesh than the energies' moved an energy of adsorption by up to 0.03 eV (1.5%), a wider cell (where the site was the same) by 0.02 eV (1.1%), and more held layers by 0.04 eV (2.2%), where the percentages are of those energies' mean size. The film is taken to be this form of the crystal, though it may grow in another, or be amorphous.", "method": "Plane-wave PAW DFT in our DFT code. rev-vdW-DF2 made the structures and vibrations, from starts that learned potentials proposed, and r²SCAN+rVV10, optB88-vdW and RPBE are single points on those structures. optB88-vdW is close kin to rev-vdW-DF2, so their agreement shows little. RPBE has no dispersion, so it binds large fragments too weakly, to the slab and to each other. A star marks what is adsorbed. Energies are electronic, with no zero-point energy unless they say so. PET-MAD ran with D3 dispersion. The slab is Ru32Si32, with its lowest 32 atoms held, in a cell of 0.97 nm² by 22.5 Å, with a dipole correction. Its k-mesh is 2×2 shifted for structures and 3×3 for energies, which are extrapolated from a Gaussian smearing of 0.2 eV. Each energy had a search for lower electronic states. rev-vdW-DF2's also tested for a magnet, and the other methods have spin only where it found one. In a bond or a structure the slab's atoms are marked (s) and the layer's (l), and z is from the slab's highest atom under the layer alone. Atoms count as bonded within 1.22 times the sum of their covalent radii plus 0.1 Å, and hollows of different stacking aren't told apart. Wavenumbers are with the slab held still, so by the reduced mass the stretch of a bond to one of its atoms is too low, by up to about half where that atom is much the lighter. The layer is held still too, so the stretch of a heavy atom's bond to one of its light atoms can be several times too low. The layer's copies are spectators, and whatever the equation names is added to them. Every structure has that same count, which stay whole on the slab but are arranged anew, and its energy is taken against the layer alone, as its own search arranged it, which needn't be the lowest way. What is added can squeeze the spectators into the rest of a small cell, which can cost more than on a wide face at this coverage. Only a metal atom that is added, bare or in a complex, may bond to spectators, and not if one of its ligands is their like. Any other bond to one counts as another species, and so as another step. Whether such a layer would form, or last at a process's temperature, isn't tested here.", "the_layer_alone_in_rev-vdW-DF2": {"copies_by_their_bonds": {"F to 1 Si": 10, "F to 1 Ru and 1 Si": 2}, "it_rebuilds_the_face": "It moves atoms of the slab by up to about 1.7 Å."}, "known_errors": ["Against 9 binding energies of H, O and small molecules on Ru, Rh and Ir, derived from measurements, the mean absolute error was 0.33 eV (29% of the mean size) in rev-vdW-DF2, 0.49 (43%) in r²SCAN+rVV10, 0.33 (29%) in optB88-vdW and 0.29 (25%) in RPBE. In rev-vdW-DF2, all of them were too strong. RPBE's error is mostly that of NH₃ and two alkanes, which it binds too weakly or not at all. In rev-vdW-DF2, 7 differences between them of over 0.2 eV (0.61 on average) were 25% off, and 100% had the right sign. So rev-vdW-DF2 missed our pass mark (0.2 eV and 25%, with differences under 50% off and 85% right in sign). Trends between faces are barely tested. No measured case had a halogen, a precursor or a large ligand, or was on Mo or a compound.", "That check is of clean faces. Among spectators only two values were checked, water's binding among O on Ru and CO's barrier to burning among O on Rh (with 0.44 of a layer, against the measured 0.5), and the mean absolute error was 0.18 eV (20% of the mean size) in rev-vdW-DF2, 0.33 (37%) in r²SCAN+rVV10, 0.18 (21%) in optB88-vdW and 0.27 (30%) in RPBE. These are too few for a pass.", "A lower arrangement may exist. A fragment that is no step's reactant has seldom had such a start.", "Of 161 random states and tops on covered faces, a search twice as long from another seed found one lower by over 0.1 eV for 29 (18%), by 1.12 eV at most, and only a higher one for 25. It found one for 1 of the 2 that had none.", "In 14 random cases with no spin in the narrower cells, VASP's r²SCAN+rVV10 gave the saddles' heights over their two ends within 0.008 eV of this program's on average (1.0% of their mean size), and 0.04 eV at worst."], "search": "The learned potential PET-MAD relaxed 120 starts, and then 128 changes to the lowest. Some were set aside, as a spectator rose out of contact with the slab (3 starts); one of the slab's atoms left its site (2 starts); two spectators came within bonding distance (1 start). Another learned potential relaxed the lowest again. DFT relaxed 5 of the proposed structures.", "reaction": "I(g) → I*", "its_energy_eV": {"covered": {"rev-vdW-DF2": -2.45, "r²SCAN+rVV10": -2.51, "optB88-vdW": -2.44, "RPBE": -1.51, "range": "1.00 eV, 45% of their mean size (0.07 eV without RPBE)", "signs": "agree"}, "clean": {"rev-vdW-DF2": -2.73, "r²SCAN+rVV10": -2.78, "optB88-vdW": -2.67, "RPBE": -2.12}}, "rise_from_the_clean_face_eV": {"rev-vdW-DF2": 0.28, "r²SCAN+rVV10": 0.27, "optB88-vdW": 0.23, "RPBE": 0.6, "range": "0.37 eV, 107% of their mean size (0.05 eV without RPBE)", "signs": "agree"}, "in_rev-vdW-DF2": {"bonded": "I to 2 Ru and 1 Si", "bonded_on_the_clean_face": "I to 2 Ru", "bonds_to_the_slab_Å": {"I1–Si(s)": [2.67], "I1–Ru(s)": [2.77, 2.88]}, "bader_charge_e": -0.05, "work_function_eV": {"the_layer_alone": 6.96, "with_it": 6.65}, "wavenumbers_cm-1": "74 93 121", "to_the_nearest_spectators_Å": ["I1–F(l) 3.07", "I1–F(l) 3.18", "I1–F(l) 3.33"], "structure_Å": "I1 0.00 0.00 0.75; Si(s) 0.98 -1.15 -1.46; Ru(s) -0.30 1.56 -1.52; Ru(s) -1.65 -0.91 -1.43; F(l) -2.75 1.36 0.90; F(l) 3.18 -0.06 0.81; F(l) -1.15 -3.07 0.20"}, "notes_on_the_results": {"doubts": ["I*, with the layer, moves an atom of the slab by about 2.26 Å, so it doesn't simply lie on the face as that was cut."]}, "run_times": ["a search for a fragment's layers with the learned potential PET-MAD (84 atoms): 1,757 s on 16 vCPUs (AMD EPYC).", "anneals by molecular dynamics, and relaxations with a learned potential, and not DFT (76 atoms): 115 s on one shared H100.", "relaxations with a learned potential, and not DFT, 2 runs (76 to 77 atoms): 1 to 3 s each on one shared H100.", "rev-vdW-DF2 relaxation of a slab in our DFT code, 10 runs (76 to 77 atoms): 64 to 271 s each on 16 vCPUs (AMD EPYC, Intel Xeon).", "rev-vdW-DF2 single point on a slab in our DFT code, with a search for lower electronic states, 5 runs (76 to 77 atoms): 17 to 480 s each on 16 vCPUs (AMD EPYC, Intel Xeon).", "a search for a fragment's poses with the learned potential PET-MAD (65 atoms): 45 s on 16 vCPUs (AMD EPYC).", "a search for a fragment's poses among spectators with the learned potential PET-MAD (77 atoms): 777 s on 16 vCPUs (AMD EPYC).", "r²SCAN+rVV10 single point on a slab in our DFT code, with a search for lower electronic states, 3 runs (76 to 77 atoms): 84 to 173 s each on 16 vCPUs (AMD EPYC, Intel Xeon).", "optB88-vdW single point on a slab in our DFT code, with a search for lower electronic states, 3 runs (76 to 77 atoms): 39 to 112 s each on 16 vCPUs (AMD EPYC, Intel Xeon).", "RPBE single point on a slab in our DFT code, with a search for lower electronic states, 3 runs (76 to 77 atoms): 20 to 69 s each on 16 vCPUs (AMD EPYC, Intel Xeon).", "rev-vdW-DF2 force constants of an adsorbate by finite differences in our DFT code (77 atoms): 61 s on 16 vCPUs (AMD EPYC)."]}